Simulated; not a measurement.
{"material": "amorphous Si₉₅Al₅ oxide", "family": "silicate glasses and oxynitrides", "design": {"base": "Si", "second": "Al", "second_percent": 5, "third": null, "third_percent": 0, "fourth": null, "fourth_percent": 0, "nitrogen": 0}, "nominal_atomic_percent": {"Al": 1.68, "O": 66.39, "Si": 31.93}, "method": "One cell of this glass, which learned potentials quenched from the melt and DFT then relaxed. One cell's values scatter about the glass's. Springs kept the hot anions from pairing. So fast a quench leaves more disorder than a real glass has, and the composition may really crystallise or unmix. VASP then calculated the cells in r²SCAN+rVV10 at one k-point, without spin. A cell counts as relaxed if no force is over 0.15 eV/Å. A learned potential proposes how the ions follow a strain or a field, and directions in which it slides are pinned. That can leave one cell's modulus a fifth too high. The moduli are Voigt's averages, an upper bound. Neighbours are counted within 1.32 times the cation's usual distance to its three nearest anions, and their means are over the cations. The mean bond length averages each kind of bond's median. The formation energy is from the elements' crystals and molecules, whose runs had their own cutoff and k-meshes, with no correction. The electrons' responses are plain r²SCAN's. The spectrum is of independent electrons on a finer mesh, with the empty bands raised by HSE06's shift. Tauc's line is fitted where α is 30,000 to 200,000 per cm, and no gap is given where it ends well below the cells' lowest transitions. The index is at 633 nm, from ε∞ in a finite field, with that spectrum's dispersion.", "check_against_measurements": {"summary": "Against measurements on dense films and bulk glasses of oxides and oxynitrides, this method's mean error, and its root-mean-square error in a change, were: density 1% low and 5% (45 cases); Young's modulus 18% low and 21% (29 cases); index 1% high and 3% (34 cases); dielectric constant κ 3% low and 37% (76 cases); Tauc gap 13% low and 23% (31 cases, and 1 with no value). Over amorphous materials of all sorts, they were 1% high and 2% for 50 bond lengths, and 1% high and 13% for 53 coordination numbers. No formation energy or thermal conductivity was compared.", "properties": {"density": {"bar": "met", "least_change_taken_as_resolved": "12%"}, "Young's modulus": {"bar": "missed, with an error in a change of 21% (23% among films), against a bar of 11% and 64% for predicting no change", "least_change_taken_as_resolved": "26%"}, "refractive index": {"bar": "missed, with an error in a change of 4.1% among films, against a bar of 3.5% and 19% for predicting no change", "least_change_taken_as_resolved": "7%"}, "dielectric constant κ": {"bar": "missed, with an error in a change of 37% (45% among films), against a bar of 15% and 90% for predicting no change", "least_change_taken_as_resolved": "57%"}, "Tauc gap": {"bar": "missed, with an error in a change of 23%, against a bar of 9% and 39% for predicting no change", "least_change_taken_as_resolved": "26%"}, "mean bond length": {"bar": "missed, with an error in a change of 2.7% among films, against a bar of 2% and 22% for predicting no change", "least_change_taken_as_resolved": "4%"}, "mean coordination number": {"bar": "missed, with an error in a change of 13% (15% among films), against a bar of 10% and 69% for predicting no change", "least_change_taken_as_resolved": "17%"}}}, "atoms_in_the_cell": {"Al": 2, "O": 67, "Si": 32}, "density_g_per_cm3": 2.115, "youngs_modulus_gpa": 70.907, "mean_coordination": 4.029, "mean_bond_length_angstrom": 1.63, "formation_energy_ev_per_atom": -2.955, "static_dielectric_constant": 3.79, "refractive_index": 1.442, "tauc_gap_ev": 7.685, "bulk_modulus_gpa": 43.314, "shear_modulus_gpa": 28.891, "electronic_dielectric_constant": 2.06, "hse06_gap_between_levels_at_gamma_ev": 7.062, "failures": [], "structure_from_the_learned_potential": {"cubic_cell_side_angstrom": 11.691, "positions_angstrom": {"Al": [[9.055, 9.46, 1.911], [9.509, 5.783, 4.443]], "O": [[0.637, 0.864, 8.574], [9.656, 4.595, 10.377], [9.185, 4.017, 7.717], [11.087, 6.798, 4.476], [8.188, 8.473, 0.771], [0.881, 7.318, 6.328], [7.53, 3.537, 0.974], [1.923, 9.181, 8.032], [7.563, 1.422, 3.462], [6.559, 5.51, 2.375], [4.02, 1.364, 5.746], [2.141, 6.405, 11.269], [0.396, 9.477, 4.361], [5.408, 9.806, 0.18], [1.983, 5.903, 2.054], [6.32, 7.294, 9.435], [7.726, 8.337, 7.351], [3.467, 8.781, 10.222], [10.636, 2.113, 6.519], [6.126, 3.505, 3.92], [3.504, 7.469, 6.593], [9.977, 8.789, 5.81], [1.599, 0.108, 5.158], [11.647, 3.252, 8.527], [1.032, 10.442, 0.875], [4.215, 5.714, 9.732], [3.231, 7.369, 3.93], [8.956, 4.769, 3.168], [4.976, 7.249, 0.025], [2.802, 9.55, 5.362], [2.212, 11.003, 9.955], [3.167, 8.94, 1.133], [8.364, 6.853, 5.19], [2.05, 6.812, 8.677], [2.849, 0.084, 7.538], [11.113, 5.729, 8.615], [5.211, 0.259, 10.54], [1.084, 4.901, 6.85], [5.231, 8.772, 4.993], [7.635, 9.528, 5.114], [8.533, 3.184, 5.26], [8.485, 8.769, 9.808], [2.405, 10.623, 3.046], [3.204, 1.699, 9.58], [10.312, 9.544, 0.228], [8.336, 10.94, 2.282], [10.128, 7.163, 10.936], [5.015, 3.708, 1.342], [1.578, 5.374, 4.504], [6.36, 5.137, 11.063], [9.955, 8.672, 3.123], [0.489, 7.847, 1.094], [3.565, 11.53, 0.9], [6.551, 1.812, 5.907], [6.142, 0.425, 1.361], [8.871, 5.767, 0.888], [6.033, 10.978, 3.694], [8.566, 6.307, 8.688], [1.842, 4.517, 9.476], [0.761, 8.932, 10.404], [5.578, 2.756, 10.584], [11.539, 5.368, 0.496], [5.383, 1.396, 8.167], [4.032, 4.97, 3.422], [10.563, 4.765, 5.572], [5.705, 11.066, 6.323], [1.583, 2.196, 6.593]], "Si": [[1.102, 6.368, 0.812], [0.252, 9.188, 0.221], [4.848, 1.584, 9.697], [2.63, 5.871, 9.841], [7.994, 4.868, 1.886], [0.657, 4.692, 8.381], [7.047, 0.089, 2.688], [5.105, 11.391, 0.353], [2.209, 0.554, 8.952], [0.248, 2.049, 7.517], [5.38, 0.958, 6.588], [9.186, 8.445, 11.223], [5.401, 4.421, 2.782], [2.097, 9.43, 9.624], [6.115, 3.703, 0.118], [2.548, 10.413, 1.481], [0.491, 5.842, 5.618], [1.741, 10.347, 4.472], [4.266, 8.682, 11.65], [7.765, 7.687, 8.812], [9.617, 5.117, 8.834], [3.737, 8.249, 5.185], [2.709, 5.897, 3.485], [2.526, 0.939, 6.193], [2.08, 7.71, 7.351], [5.507, 6.355, 10.473], [10.074, 5.654, 11.54], [8.406, 8.318, 5.872], [9.732, 3.458, 6.295], [6.137, 10.116, 5.062], [7.194, 2.499, 4.607], [10.823, 8.486, 4.455]]}}, "structure_relaxed_by_dft": {"cubic_cell_side_angstrom": 11.67, "positions_angstrom": {"Al": [[9.031, 9.435, 1.897], [9.503, 5.773, 4.429]], "O": [[0.632, 0.857, 8.565], [9.63, 4.585, 10.354], [9.169, 4.019, 7.694], [11.069, 6.784, 4.459], [8.16, 8.44, 0.767], [0.874, 7.298, 6.319], [7.528, 3.522, 0.974], [1.913, 9.162, 8.023], [7.565, 1.427, 3.442], [6.554, 5.503, 2.369], [4.016, 1.346, 5.728], [2.132, 6.415, 11.248], [0.406, 9.451, 4.35], [5.403, 9.79, 0.19], [1.976, 5.887, 2.051], [6.297, 7.296, 9.42], [7.698, 8.332, 7.323], [3.472, 8.761, 10.203], [10.622, 2.107, 6.501], [6.112, 3.497, 3.914], [3.501, 7.452, 6.585], [9.967, 8.769, 5.806], [1.576, 0.109, 5.167], [11.612, 3.247, 8.516], [1.018, 10.431, 0.892], [4.21, 5.691, 9.725], [3.201, 7.363, 3.927], [8.952, 4.75, 3.163], [4.965, 7.226, 0.04], [2.805, 9.542, 5.367], [2.213, 10.983, 9.952], [3.153, 8.926, 1.133], [8.357, 6.835, 5.179], [2.047, 6.787, 8.661], [2.846, 0.078, 7.534], [11.092, 5.729, 8.599], [5.193, 0.257, 10.511], [1.088, 4.881, 6.845], [5.227, 8.751, 4.964], [7.633, 9.514, 5.079], [8.52, 3.189, 5.245], [8.47, 8.766, 9.78], [2.417, 10.613, 3.053], [3.193, 1.709, 9.566], [10.282, 9.525, 0.237], [8.31, 10.918, 2.248], [10.109, 7.151, 10.906], [5.011, 3.705, 1.332], [1.573, 5.344, 4.495], [6.369, 5.13, 11.039], [9.931, 8.657, 3.115], [0.477, 7.835, 1.109], [3.556, 11.517, 0.896], [6.551, 1.794, 5.888], [6.127, 0.451, 1.348], [8.857, 5.76, 0.887], [6.018, 10.972, 3.679], [8.538, 6.306, 8.668], [1.832, 4.499, 9.478], [0.759, 8.914, 10.397], [5.576, 2.751, 10.559], [11.521, 5.354, 0.49], [5.37, 1.391, 8.144], [4.029, 4.97, 3.418], [10.556, 4.759, 5.562], [5.705, 11.03, 6.314], [1.594, 2.2, 6.603]], "Si": [[1.097, 6.359, 0.813], [0.244, 9.175, 0.233], [4.837, 1.585, 9.673], [2.625, 5.854, 9.831], [7.987, 4.853, 1.883], [0.655, 4.684, 8.375], [7.034, 0.1, 2.669], [5.096, 11.377, 0.349], [2.204, 0.554, 8.948], [0.246, 2.043, 7.51], [5.377, 0.945, 6.571], [9.159, 8.428, 11.197], [5.392, 4.415, 2.776], [2.096, 9.411, 9.613], [6.116, 3.695, 0.111], [2.539, 10.403, 1.486], [0.489, 5.818, 5.61], [1.741, 10.333, 4.473], [4.262, 8.664, 11.639], [7.738, 7.688, 8.788], [9.592, 5.119, 8.815], [3.731, 8.235, 5.178], [2.699, 5.883, 3.481], [2.523, 0.935, 6.188], [2.074, 7.692, 7.34], [5.5, 6.344, 10.458], [10.056, 5.643, 11.517], [8.392, 8.306, 5.853], [9.72, 3.452, 6.278], [6.13, 10.097, 5.038], [7.187, 2.494, 4.593], [10.807, 8.469, 4.443]]}}, "run_times": ["melt and quench on the learned potential PET-MAD-S 1.6 (with VASP's single points, to correct its pressure), 5 runs (101 atoms): 6,419 to 7,019 s each on 4 vCPUs (AMD EPYC).", "r²SCAN+rVV10 relaxation in VASP, 6 runs (99 to 101 atoms): 194 to 413 s each on 16 vCPUs (AMD EPYC, Intel Xeon).", "r²SCAN response to a field in VASP, 4 runs (101 atoms): 1,042 to 2,317 s each on 16 vCPUs (AMD EPYC).", "r²SCAN+rVV10 force constants in VASP, 4 runs (101 atoms): 458 to 808 s each on 16 vCPUs (AMD EPYC, Intel Xeon).", "r²SCAN+rVV10 elastic constants in VASP, 6 runs (99 to 101 atoms): 796 to 1,124 s each on 16 vCPUs (AMD EPYC).", "HSE06 levels in VASP, 4 runs (101 atoms): 151 to 207 s each on 16 vCPUs (AMD EPYC).", "r²SCAN optical spectrum in VASP, 4 runs (101 atoms): 514 to 1,076 s each on 16 vCPUs (AMD EPYC).", "r²SCAN response to a field in VASP (again, by damped steps, as the Born charges had missed their sum rule), 3 runs (101 atoms): 1,732 to 3,153 s each on 16 vCPUs (AMD EPYC, Intel Xeon).", "melt and quench on the learned potential PET-MAD-S 1.6 (99 atoms): 9,451 s on 4 vCPUs (AMD EPYC)."]}